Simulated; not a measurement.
{"material": "amorphous AlN", "defect": "P in place of Al", "method": "These results are calculated by density functional theory, in the hybrid HSE06 unless a key names another functional. The film is modelled by 6 periodic cells, with no surface, which were chosen from 12 for a low energy and a wide gap. First the learned potential PET-MAD-S 1.6 quenched them from the melt at about 100 K/ps, with springs to keep hot anions from pairing. r²SCAN then aged each by keeping whichever of over 100 local disturbances lowered it, and r²SCAN+rVV10 relaxed it to zero stress. Plain r²SCAN then relaxed its atoms once more. Each site is a random Al atom of a cell. The film only relaxes about the defect, and isn't melted or annealed with it, so an impurity that was there during growth may be bonded otherwise. Our plane-wave PAW DFT code relaxed each charge at fixed volume and spin, first in r²SCAN (500 eV) from distorted starts and from the neighbouring charges' structures, and then in HSE06 (450 eV) from the best of those, at the k-point (¼, ¼, ¼), with Γ too for the band edges. Spin–orbit coupling and zero-point motion are left out. Charged cells have Kumagai and Oba's correction, and vertical levels that of Gake et al., both in our own code, with the film's dielectric constants from perturbation theory in r²SCAN, at Γ in one to three of its cells.", "known_error": "In our tests, mostly on vacancies, H and main-group guests in oxides and nitrides, a site's thermodynamic level in HSE06 moved by 0.05 eV in VASP at the same structures (root mean square), by 0.2 in a cell four times as large, and by 0.2 with 60% more starts, which moved a mean of six sites by 0.1. Most hardly moved, and a few by 1 eV or more. Those starts moved HSE06's vertical levels by 0.4 eV, and formation energies in both HSE06 and r²SCAN by 0.2, apart from two sites in Si₃N₄. Where we compared them, HSE06's gaps of such cells lay from about 1.5 eV under measured ones (SiO₂ and AlN) to about 1 over (Nb₂O₅), so whether a level near an edge is in a real film's gap isn't settled.", "check_against_measurements": "We found no measured level of an identified defect in an amorphous nitride. In HSE06, eleven vertical levels in amorphous oxides were 0.9 eV from measured absorption, photoemission and detrapping energies (root mean square), which misses our bar of 0.6, though an absorption also has the attraction that these leave out. The error in a change was 1.2 eV, against 2.1 for predicting none. HSE06's thermodynamic levels in two silicate glasses failed against redox potentials in melts: under 80% of pairs were in order, and changes were worse than predicting none. A melt compensates each charge and these cells don't, and the errors follow the defect's charge, by about 1 eV for each unit.", "definitions": "A level is the Fermi level at which two relaxed charges are equal in energy, whatever barrier lies between them. A vertical level keeps the atoms of its first charge, and has no attraction between electron and hole. Each method's edges are its own highest filled and lowest empty levels of the same cell with nothing added. They can be tail states, and they and the film's own traps can lie on the miscoordinated atoms that a fast quench leaves. U is the level at which a charge gains an electron less that at which it loses one. It is given only at sites where every carrier is on or beside the defect, and the spin on the P changes in both steps with no bond between anions made or broken, so its mean needn't be the difference of the mean levels. A carrier counts as spread if under about half of it lies in a sphere of 15 atoms' volume. So small a cell can't hold a shallow, hydrogen-like state. A state with no unpaired electron is spin-restricted. Each method has its own state of each charge, which is the lowest that it found, except that one with a spread carrier has to be 0.7 eV lower to count, and one with a carrier trapped elsewhere 0.5 eV. Charges that weren't tried can be lower, as the film itself can trap further carriers. A bond is any contact within 0.45 Å of the covalent radii's sum that no third atom bridges at over 80°. Formation energies have the Fermi level at the method's own valence edge, and exchange atoms with black P and fcc Al. They leave out what the glass itself gained, where undoing the defect shows a gain. If the P held all the change, its formal valence would be the charge plus 3. An atom's spin or share is that in its Voronoi cell.", "charges_tried": ["+2", "+1", "0", "−1"], "site": "6 of 6", "place_angstrom": [5.84, 3.14, 5.08], "bonds_of_the_Al_that_was_there_in_r2scan": "N at 1.84, N at 1.89, N at 1.98, N at 2.04 Å", "the_host_cells_atoms_by_number_of_bonds_in_r2scan": {"Al": {"4": 51, "5": 3}, "N": {"3": 1, "4": 49, "5": 4}}, "structure_before_relaxing_made_from_the_r2scan_host": {"lattice_angstrom": [[10.345, -0.01, -0.03], [-0.01, 10.449, 0.136], [-0.03, 0.136, 10.866]], "positions_angstrom": {"Al1": [2.64, 5.75, 8.43], "Al2": [3.62, 6.28, 2.15], "Al3": [2.04, 7.48, 6.22], "Al4": [5.3, 8.12, 1.53], "Al5": [7.94, 7.96, 10.66], "Al6": [6.92, 2.48, 2.46], "Al7": [7.65, 4.36, 9.12], "Al8": [6.53, 1.86, 7.75], "Al9": [9.34, 6.82, 5.36], "Al10": [10.36, 9.59, 3.05], "Al11": [4.44, 0.67, 1.73], "Al12": [5.62, 0.11, 3.79], "Al13": [2.45, 4.37, 10.92], "Al14": [2.85, 9.92, 7.93], "Al15": [1.67, 7.42, 3.79], "Al16": [7.8, 7.5, 7.73], "Al17": [8.33, 1.03, 4.96], "Al18": [0.64, 2.03, 5.98], "Al19": [1.8, 2.66, 8.92], "Al20": [5.23, 5.73, 10.55], "Al21": [6.14, 2.59, 10.86], "Al22": [9.36, 6.73, 2.47], "Al23": [0.4, 8.05, 8.86], "Al24": [0.54, 1.56, 3.34], "Al25": [3.15, 2.39, 3.88], "Al26": [5.68, 9.65, 6.61], "Al27": [4.69, 4.04, 8.49], "Al28": [10.06, 10.11, 10.99], "Al29": [8.53, 9.84, 7.49], "Al30": [0.27, 9.4, 5.95], "Al31": [2.78, 9.32, 10.89], "Al32": [9.11, 4.09, 4.35], "Al33": [3.48, 5.15, 5.01], "Al34": [10.17, 5.59, 10.41], "Al35": [7.68, 0.61, 10.3], "Al36": [5.56, 6.44, 7.21], "Al37": [9.65, 2.34, 0.02], "Al38": [3.6, 1.76, 6.74], "Al39": [4.8, 7.65, 4.52], "Al40": [7.97, 4.5, 6.61], "Al41": [4.19, 0.7, 9.64], "Al42": [6.62, 5.7, 3.8], "Al43": [1.18, 4.6, 2.5], "Al44": [5.08, 8.02, 9.23], "Al45": [2.92, 10.09, 4.82], "Al46": [0.63, 4.9, 7.14], "Al47": [1.4, 7.38, 0.96], "Al48": [4.95, 3.97, 2.18], "Al49": [7.71, 8.61, 4.57], "Al50": [1.81, 1.55, 1.06], "Al51": [8.36, 4.76, 1.29], "Al52": [7.67, 10.29, 2.05], "Al53": [9.46, 1.95, 8.0], "N54": [5.98, 4.13, 9.87], "N55": [0.46, 7.91, 2.46], "N56": [3.27, 7.87, 1.24], "N57": [9.7, 2.33, 4.52], "N58": [6.03, 7.5, 10.78], "N59": [3.22, 0.49, 0.4], "N60": [3.07, 8.22, 4.76], "N61": [5.84, 9.87, 2.08], "N62": [0.7, 6.13, 8.79], "N63": [7.28, 4.28, 4.94], "N64": [0.55, 7.65, 5.19], "N65": [1.05, 10.38, 4.45], "N66": [7.84, 1.72, 0.98], "N67": [8.13, 6.94, 3.87], "N68": [2.37, 2.3, 5.52], "N69": [3.87, 0.68, 3.49], "N70": [0.99, 8.83, 10.5], "N71": [4.44, 6.21, 8.76], "N72": [2.98, 4.07, 9.14], "N73": [9.6, 5.1, 5.93], "N74": [1.31, 5.5, 0.75], "N75": [8.6, 8.37, 6.25], "N76": [0.31, 0.53, 1.61], "N77": [4.03, 4.94, 0.94], "N78": [1.45, 8.81, 7.45], "N79": [6.04, 1.22, 9.56], "N80": [8.82, 8.44, 8.93], "N81": [5.07, 6.1, 5.5], "N82": [7.96, 3.04, 7.82], "N83": [8.89, 6.48, 0.65], "N84": [5.23, 2.29, 1.53], "N85": [1.81, 2.74, 2.59], "N86": [3.94, 10.38, 6.47], "N87": [1.17, 2.86, 10.68], "N88": [6.04, 8.19, 7.69], "N89": [8.58, 10.01, 3.69], "N90": [6.69, 1.64, 4.13], "N91": [2.9, 1.29, 8.42], "N92": [3.86, 9.33, 9.39], "N93": [2.34, 5.64, 6.58], "N94": [5.27, 6.83, 2.89], "N95": [7.3, 5.74, 7.82], "N96": [5.13, 2.9, 6.97], "N97": [8.31, 9.46, 0.56], "N98": [9.69, 4.82, 2.73], "N99": [4.41, 3.75, 4.01], "N100": [9.81, 0.56, 6.61], "N101": [7.1, 0.41, 6.77], "N102": [9.38, 1.06, 9.64], "N103": [6.82, 4.38, 2.23], "N104": [5.96, 9.05, 4.88], "N105": [8.92, 4.17, 10.49], "N106": [0.53, 3.06, 7.61], "N107": [2.39, 5.72, 3.46], "P108": [5.84, 3.14, 5.08]}}, "gap_in_hse06_ev": 3.47, "gap_in_r2scan_ev": 2.75, "levels": [{"charges": "+2/+1", "above_valence_edge_in_hse06_ev": 2.1, "below_conduction_edge_in_hse06_ev": 1.37, "above_valence_edge_in_r2scan_ev": 1.39}, {"charges": "+1/0", "above_valence_edge_in_hse06_ev": 1.66, "below_conduction_edge_in_hse06_ev": 1.81, "above_valence_edge_in_r2scan_ev": 1.2}, {"charges": "0/−1", "above_valence_edge_in_hse06_ev": 3.51, "below_conduction_edge_in_hse06_ev": -0.04, "above_valence_edge_in_r2scan_ev": 2.89, "notes_on_hse06": ["Here it lies above the conduction edge, so charge −1 is at best metastable.", "Here a carrier lies mainly on the film's atoms beyond the defect's first neighbours at charge −1, in a trap that the film has anyway or that the defect made."]}, {"charges": "+2/0", "above_valence_edge_in_hse06_ev": 1.88, "below_conduction_edge_in_hse06_ev": 1.59, "above_valence_edge_in_r2scan_ev": 1.3}], "vertical_levels": [{"from_charge": "+1", "to_charge": "+2", "above_valence_edge_in_hse06_ev": 0.07, "below_conduction_edge_in_hse06_ev": 3.4}, {"from_charge": "+1", "to_charge": "0", "above_valence_edge_in_hse06_ev": 2.69, "below_conduction_edge_in_hse06_ev": 0.78}, {"from_charge": "0", "to_charge": "+1", "above_valence_edge_in_hse06_ev": 0.72, "below_conduction_edge_in_hse06_ev": 2.75}], "u_by_charge_in_hse06_ev": {"+1": -0.44}, "states_in_hse06": [{"charge": "+2", "unpaired_electrons": 0, "lowest_of_the_charges_tried_at_fermi_levels": "below 1.88 eV", "formation_energy_in_r2scan_ev": 0.78, "correction_included_in_hse06_ev": 0.78, "bonds_of_the_added_P": "N at 1.65, N at 1.69, N at 1.72, N at 1.73 Å", "unpaired_electrons_tried_in_either_method": [0], "starts": {"HSE06": 1, "r²SCAN": 11}, "largest_force_ev_per_angstrom": 0.007, "relaxed_positions_of_atoms_that_moved_over_0.15_angstrom": {"Al27": [4.69, 4.23, 8.6], "N63": [7.13, 4.17, 5.0], "N90": [6.59, 1.75, 4.23], "N96": [5.28, 2.81, 6.62], "N99": [4.58, 3.66, 4.1]}}, {"charge": "+1", "unpaired_electrons": 1, "carriers": "on or beside the defect", "formation_energy_in_r2scan_ev": 2.17, "correction_included_in_hse06_ev": 0.22, "bonds_of_the_added_P": "N at 1.66, N at 1.70, N at 1.73 Å", "atoms_with_most_spin": [{"atom": "P108", "spin": 0.4}, {"atom": "N96", "spin": 0.27, "from_the_added_atom_angstrom": 2.6, "bonds": "Al at 1.83, Al at 1.85, Al at 1.86 Å"}], "unpaired_electrons_tried_in_either_method": [1], "starts": {"HSE06": 1, "r²SCAN": 11}, "largest_force_ev_per_angstrom": 0.033, "relaxed_positions_of_atoms_that_moved_over_0.15_angstrom": {"N63": [7.2, 4.16, 4.9], "N68": [2.42, 2.45, 5.52], "N96": [5.02, 2.91, 7.26], "N99": [4.64, 3.65, 4.0], "P108": [5.98, 3.03, 4.83]}}, {"charge": "0", "unpaired_electrons": 0, "carriers": "on or beside the defect", "lowest_of_the_charges_tried_at_fermi_levels": "above 1.88 eV", "formation_energy_in_r2scan_ev": 3.37, "bonds_of_the_added_P": "N at 1.72, N at 1.77, N at 1.78 Å", "unpaired_electrons_tried_in_either_method": [0, 2], "starts": {"HSE06": 1, "r²SCAN": 19}, "largest_force_ev_per_angstrom": 0.028, "relaxed_positions_of_atoms_that_moved_over_0.15_angstrom": {"Al6": [7.0, 2.52, 2.3], "Al27": [4.6, 4.08, 8.74], "N63": [7.22, 4.13, 4.85], "N68": [2.44, 2.47, 5.52], "N72": [2.85, 4.12, 9.23], "N90": [6.81, 1.66, 3.93], "N91": [2.73, 1.24, 8.43], "N96": [4.91, 2.85, 7.52], "N99": [4.65, 3.66, 3.95], "P108": [5.99, 2.93, 4.86]}}, {"charge": "−1", "unpaired_electrons": 1, "carriers": "some trapped elsewhere in the film", "formation_energy_in_r2scan_ev": 6.26, "correction_included_in_hse06_ev": 0.17, "bonds_of_the_added_P": "N at 1.73, N at 1.76, N at 1.78 Å", "shortest_new_or_shortened_unbridged_contacts_between_the_films_cations": ["Al29–Al35 at 2.73 Å"], "atoms_with_most_spin": [{"atom": "Al35", "spin": 0.28, "from_the_added_atom_angstrom": 5.9, "bonds": "N at 1.89, N at 1.91, N at 1.92, Al at 2.73 Å"}, {"atom": "Al29", "spin": 0.22, "from_the_added_atom_angstrom": 4.9, "bonds": "N at 1.89, N at 1.92, N at 1.97, N at 2.24, Al at 2.73 Å"}, {"atom": "N80", "spin": 0.1, "from_the_added_atom_angstrom": 7.1, "bonds": "Al at 1.81, Al at 1.91, Al at 1.94, Al at 2.24 Å"}], "unpaired_electrons_tried_in_either_method": [1], "starts": {"HSE06": 2, "r²SCAN": 17}, "largest_force_ev_per_angstrom": 0.016, "relaxed_positions_of_atoms_that_moved_over_0.15_angstrom": {"Al6": [7.01, 2.56, 2.31], "Al21": [6.27, 2.49, 10.78], "Al27": [4.62, 4.03, 8.76], "Al29": [8.36, 9.91, 7.48], "Al35": [7.76, 0.34, 9.85], "Al52": [7.72, 10.39, 1.92], "N63": [7.21, 4.14, 4.85], "N80": [8.82, 8.27, 8.95], "N90": [6.78, 1.69, 3.91], "N91": [2.72, 1.23, 8.44], "N96": [4.9, 2.85, 7.5], "N99": [4.63, 3.67, 3.93], "N101": [7.02, 0.49, 6.51], "P108": [5.97, 2.94, 4.84]}}]}